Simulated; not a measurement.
{"formula": "Ca3Ga2Ge4O14", "space_group": "C2", "property": "band gap under pressure", "method": {"name": "r²SCAN, from cells of slightly less and more volume with the shape and atoms relaxed, at 0 K", "program": "dft", "known_error": "In our tests of r²SCAN on nine mostly stiff crystals without moments, the gap's dE/d ln V was on average 1.0 eV from the measured one and its dE/dP 7 meV per GPa, though a soft crystal's error per GPa can be many times that."}, "notes": ["The remaining notes are on the crystal's structure and ground state.", "The gap in r²SCAN is typically 20 to 30% too narrow, by our tests."], "structure": {"cell": {"a": 13.868, "b": 8.166, "c": 4.97, "beta": 91.39}, "sites": [["Ca", "2a", 0, 0, 0], ["Ca", "4c", 0.2137, 0.3821, 0.9998], ["Ga", "4c", 0.1141, 0.7143, 0.4829], ["Ge", "2a", 0, 0.5912, 0], ["Ge", "2b", 0, 0.345, 0.5], ["Ge", "4c", 0.1688, 0.0919, 0.4663], ["O", "4c", 0.0351, 0.7608, 0.7634], ["O", "4c", 0.0681, 0.4384, 0.7556], ["O", "4c", 0.0713, 0.2045, 0.3127], ["O", "4c", 0.1095, 0.5579, 0.2168], ["O", "4c", 0.1539, 0.9033, 0.2997], ["O", "4c", 0.1651, 0.089, 0.8101], ["O", "4c", 0.2308, 0.6812, 0.6817]], "relaxed_in": "r²SCAN", "starting_structure": "a calculated one from the Materials Project"}, "values": {"gap_slope_with_pressure_meV_per_GPa": 54.3, "gap_slope_with_log_volume_eV": -6.34, "least_direct_gap_slope_with_log_volume_eV": -5.72, "hydrostatic_bulk_modulus_GPa": 117}, "ground_state": {"method": "r²SCAN", "program": "dft", "energy_above_hull_meV_per_atom": 31, "band_gap_eV": 3.95, "magnetic_order": "none"}, "notes_on_the_results": {"notes": ["With 2% less and more volume (steps of 0.02 in ln V), and the shape and atoms relaxed, the pressure changes by +2.45 and −2.22 GPa, which is a bulk modulus of 117 GPa. Each 1% of volume changes a by 0.38%, b by 0.40% and c by 0.23%, and the angles too.", "The r²SCAN gap changes by +127 meV when squeezed and by −126 meV when stretched, so dE/d ln V is −6.34 eV and dE/dP is 54.3 meV per GPa.", "The least direct gap changes by +115 meV when squeezed and by −114 meV when stretched, so its dE/d ln V is −5.72 eV and its dE/dP is 49.0 meV per GPa."]}, "run_times": {"this_property": ["r²SCAN relaxation in a fixed cell, 7 runs (23 atoms, 144 k-points): from 33 s (3 steps) to 55 s (5 steps) on 16 vCPUs (AMD EPYC), summing to 5.0 min.", "r²SCAN single point with band energies, 3 runs (23 atoms, 36 k-points, bands at 51 k-points): 15 to 18 s each on 16 vCPUs (AMD EPYC), summing to 51 s.", "Together these used 94 vCPU-minutes."]}}